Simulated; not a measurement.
{"formula": "CsRbPdSe2", "space_group": "Imm2", "property": "spin–orbit splittings at the band edges", "method": {"name": "r²SCAN with spin–orbit coupling", "program": "dft", "known_error": "In our tests on 11 semiconductors with no atom heavier than tellurium, r²SCAN's split-off energies were typically 5% under the measured ones (in Carrier and Wei, arXiv:cond-mat/0403409), while its gaps are usually too narrow, and its spin splittings have had only one test against measurement (Sakano et al., arXiv:1205.3005)."}, "notes": ["The bands, and so the gap, were made self-consistent with spin–orbit coupling, with no atom moved.", "Coordinates of k are in the reciprocal axes of the conventional cell."], "caution": "The crystal's structure or ground state is in some doubt; see the notes after the results.", "values": {"r²SCAN_gap_without_the_coupling_eV": 1.1, "r²SCAN_gap_with_the_coupling_eV": 1.08, "valence_top_at": "Γ", "conduction_bottom_at": "near k = (0.28, 0.5, 0)", "valence_spin_splitting_meV": 0, "valence_spin_splitting_coefficient_α_eV_Å": 0.13, "conduction_spin_splitting_meV": 7}, "structure": {"cell": {"a": 3.815, "b": 7.721, "c": 10.326}, "sites": [["Cs", "2a", 0, 0, 0], ["Rb", "2a", 0, 0, 0.3875], ["Pd", "2b", 0, 0.5, 0.192], ["Se", "4d", 0, 0.2098, 0.6915]], "relaxed_in": "r²SCAN+rVV10", "starting_structure": "a calculated one from the Open Quantum Materials Database"}, "ground_state": {"method": "r²SCAN+rVV10", "program": "dft", "energy_above_hull_meV_per_atom": 8, "magnetic_order": "none"}, "notes_on_the_results": {"notes": ["Without the coupling, neither edge is a threefold level that lies clear of the other bands, so no split-off energy is given.", "Spins at the valence edge: the band's two branches lie within 1 meV of each other. Near Γ they part by 2αk, with a linear coefficient α of 0.13 eV Å along [0 1 0], 0.07 along [1 0 0], and next to nothing at right angles to both. The spins turn the opposite way to k as k goes round the point, in Dresselhaus's pattern. Their component along any one axis makes up at most 76% of their squared length, with each direction of k weighted by its splitting squared. Rashba's pattern makes up 7% of the spins' squared length, with the same weights.", "Spins at the conduction edge: the band's two branches lie 6.8 meV apart. The edge is a valley away from the k-points at which time reversal makes them meet, so it has no linear coefficient.", "The remaining notes are on the crystal's structure and ground state.", "At its size, the gap in r²SCAN+rVV10 is typically 20 to 40% too narrow, by our tests, and can be under half the real one."]}, "run_times": {"this_property": ["r²SCAN single point, 2 runs (5 atoms): 8 s (72 k-points) and 20 s (288 k-points) on 4 vCPUs (Intel Xeon).", "r²SCAN single point with band energies, 3 runs (5 atoms, 72 k-points): from 8 s (bands at 15 k-points) to 24 s (bands at 78 k-points) on 4 vCPUs (Intel Xeon), summing to 44 s.", "r²SCAN+SOC single point with band energies (5 atoms, 72 k-points, with a search for the band edges over many further k-points): 16 s on 16 vCPUs (AMD EPYC).", "Together these used 9.1 vCPU-minutes."]}}